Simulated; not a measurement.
{"material": "amorphous Al₀.₈Lu₀.₂O₁.₅ on GaN", "family": "amorphous insulators on GaN and silicon carbide", "design": {"channel": "GaN", "host": "Al", "guest": "Lu", "share": 0.2, "nitrogen": 0}, "what": "one periodic stack of amorphous Al₀.₈Lu₀.₂O₁.₅ and GaN(0001), with two interfaces", "formula": "Al40Ga120Lu10H18N120O84", "method": "Quenched from the melt with the learned potential PET-MAD, and partly relaxed in r²SCAN with the channel's inner planes held. The barriers use this stack's line-up, HSE06 edges for the channel, and dielectric-dependent PBE0 edges for the vibrating glass. The channel is two mirrored halves, whose backs are capped with hydrogen and face each other across a gap.", "check_against_measurements": {"summary": "Barriers for holes were compared with 18 photoemission values from three groups, mostly of simple oxides on GaN. A change of insulator within one group's values was 0.63 eV off, against 1.03 eV for predicting no change, but among the metal oxides alone it was hardly better than predicting no change. Barriers for electrons failed the same check (1.6 eV off, no better than no change), and oxynitrides, the interface's own dipole and the other properties are unchecked.", "properties": {"barrier for holes": {"bar": "missed, with an error in a change of 0.63 eV, where 0.5 was allowed and predicting no change gives 1.03", "least_change_taken_as_resolved": "0.65 eV"}}, "failed": {"barrier for electrons": "an error in a change of 1.63 eV, against a bar of 0.50 and 1.60 for predicting no change"}}, "known_limit": "Against 12 measured cases on GaN and SiC, ten of this method's conduction edges were within about 0.8 eV, as often high as low. MgO's was about 3 eV too low, and that of an oxide of Al and Ti 1.5 eV too high. So a change in the barrier for electrons between insulators was no better than predicting none.", "caveats": ["By our own rule, a cell is partly crystallised if its cations' strongest Bragg peak is over half a perfect crystal's. Glassy ones have 0.15 to 0.4 of it, and some lie between.", "The hybrid's gaps of these glasses can miss those of real films by about 2 eV either way. Silica's is 9.9 eV against a measured 8.9 (Afanas'ev and Stesmans, 2000), and MgO's barriers on GaN are 2.3 eV for holes and 0.1 for electrons, against a measured 1.2 and 2.8 (Supardan and colleagues, 2019)."], "against_photoemission": "This very pair wasn't compared. In the check's Al₂O₃ on GaN, the insulator's conduction edge over the channel's valence edge is 0.13 eV above the median of 3 series of measurements (whose values span 0.8 eV), and the barrier for holes is within 0.1 eV of the median of 2 series of measurements (whose values span 0.8 eV). This design may miss by another amount.", "quench_ps": 13.8, "partly_crystallised": false, "strongest_bragg_peak_of_the_cations": 0.228, "barriers_ev": {"electrons": 2.183, "holes": 1.559}, "r2scan_gap_at_one_k_point_ev": 2.191, "largest_force_left_ev_angstrom": 0.077, "structure_from_learned_potential": {"lattice_angstrom": [[9.567, 5.524, 0.0], [-9.567, 5.524, 0.0], [0.0, 0.0, 46.135]], "sites_fractional": [["Ga", 0.9977, 0.5049, 0.607], ["Ga", 0.1672, 0.833, 0.6072], ["Ga", 0.0021, 0.0004, 0.6107], ["Ga", 0.1662, 0.3292, 0.6088], ["Ga", 0.3374, 0.6722, 0.6059], ["Ga", 0.3318, 0.168, 0.609], ["Ga", 0.4906, 0.4979, 0.6088], ["Ga", 0.6661, 0.8371, 0.6083], ["Ga", 0.502, 0.0045, 0.6065], ["Ga", 0.6686, 0.3377, 0.6068], ["Ga", 0.8318, 0.6681, 0.6074], ["Ga", 0.8368, 0.1701, 0.6102], ["N", 0.167, 0.6674, 0.5934], ["N", 0.3336, 0.0025, 0.5941], ["N", 0.1666, 0.1647, 0.5942], ["N", 0.326, 0.5002, 0.5933], ["N", 0.5016, 0.8392, 0.5929], ["N", 0.499, 0.3329, 0.595], ["N", 0.6621, 0.6656, 0.5953], ["N", 0.8381, 0.0046, 0.5959], ["N", 0.6714, 0.17, 0.5945], ["N", 0.832, 0.5034, 0.593], ["N", 0.0002, 0.8344, 0.5947], ["N", 0.0006, 0.3369, 0.5957], ["Ga", 0.1668, 0.6667, 0.5514], ["Ga", 0.3333, 0.0006, 0.5518], ["Ga", 0.1665, 0.166, 0.5521], ["Ga", 0.3319, 0.4995, 0.5515], ["Ga", 0.5004, 0.8342, 0.5511], ["Ga", 0.4994, 0.333, 0.5522], ["Ga", 0.6655, 0.6662, 0.5524], ["Ga", 0.8347, 0.0011, 0.5528], ["Ga", 0.668, 0.1671, 0.5519], ["Ga", 0.8333, 0.5006, 0.5512], ["Ga", 0.0002, 0.834, 0.5521], ["Ga", 0.0003, 0.3336, 0.5525], ["N", 0.0, 0.5, 0.538], ["N", 0.1667, 0.8333, 0.538], ["N", 0.0, 0.0, 0.538], ["N", 0.1667, 0.3333, 0.538], ["N", 0.3333, 0.6667, 0.538], ["N", 0.3333, 0.1667, 0.538], ["N", 0.5, 0.5, 0.538], ["N", 0.6667, 0.8333, 0.538], ["N", 0.5, 0.0, 0.538], ["N", 0.6667, 0.3333, 0.538], ["N", 0.8333, 0.6667, 0.538], ["N", 0.8333, 0.1667, 0.538], ["Ga", 0.0, 0.5, 0.4956], ["Ga", 0.1667, 0.8333, 0.4956], ["Ga", 0.0, 0.0, 0.4956], ["Ga", 0.1667, 0.3333, 0.4956], ["Ga", 0.3333, 0.6667, 0.4956], ["Ga", 0.3333, 0.1667, 0.4956], ["Ga", 0.5, 0.5, 0.4956], ["Ga", 0.6667, 0.8333, 0.4956], ["Ga", 0.5, 0.0, 0.4956], ["Ga", 0.6667, 0.3333, 0.4956], ["Ga", 0.8333, 0.6667, 0.4956], ["Ga", 0.8333, 0.1667, 0.4956], ["N", 0.1667, 0.6667, 0.4817], ["N", 0.3333, 1.0, 0.4817], ["N", 0.1667, 0.1667, 0.4817], ["N", 0.3333, 0.5, 0.4817], ["N", 0.5, 0.8333, 0.4817], ["N", 0.5, 0.3333, 0.4817], ["N", 0.6667, 0.6667, 0.4817], ["N", 0.8333, 1.0, 0.4817], ["N", 0.6667, 0.1667, 0.4817], ["N", 0.8333, 0.5, 0.4817], ["N", 0.0, 0.8333, 0.4817], ["N", 1.0, 0.3333, 0.4817], ["Ga", 0.1667, 0.6667, 0.4393], ["Ga", 0.3333, 1.0, 0.4393], ["Ga", 0.1667, 0.1667, 0.4393], ["Ga", 0.3333, 0.5, 0.4393], ["Ga", 0.5, 0.8333, 0.4393], ["Ga", 0.5, 0.3333, 0.4393], ["Ga", 0.6667, 0.6667, 0.4393], ["Ga", 0.8333, 1.0, 0.4393], ["Ga", 0.6667, 0.1667, 0.4393], ["Ga", 0.8333, 0.5, 0.4393], ["Ga", 0.0, 0.8333, 0.4393], ["Ga", 1.0, 0.3333, 0.4393], ["N", 0.0, 0.5, 0.4254], ["N", 0.1667, 0.8333, 0.4254], ["N", 0.0, 0.0, 0.4254], ["N", 0.1667, 0.3333, 0.4254], ["N", 0.3333, 0.6667, 0.4254], ["N", 0.3333, 0.1667, 0.4254], ["N", 0.5, 0.5, 0.4254], ["N", 0.6667, 0.8333, 0.4254], ["N", 0.5, 0.0, 0.4254], ["N", 0.6667, 0.3333, 0.4254], ["N", 0.8333, 0.6667, 0.4254], ["N", 0.8333, 0.1667, 0.4254], ["Ga", 0.0, 0.5, 0.383], ["Ga", 0.1667, 0.8333, 0.383], ["Ga", 0.0, 0.0, 0.383], ["Ga", 0.1667, 0.3333, 0.383], ["Ga", 0.3333, 0.6667, 0.383], ["Ga", 0.3333, 0.1667, 0.383], ["Ga", 0.5, 0.5, 0.383], ["Ga", 0.6667, 0.8333, 0.383], ["Ga", 0.5, 0.0, 0.383], ["Ga", 0.6667, 0.3333, 0.383], ["Ga", 0.8333, 0.6667, 0.383], ["Ga", 0.8333, 0.1667, 0.383], ["N", 0.1667, 0.6667, 0.3691], ["N", 0.3333, 1.0, 0.3691], ["N", 0.1667, 0.1667, 0.3691], ["N", 0.3333, 0.5, 0.3691], ["N", 0.5, 0.8333, 0.3691], ["N", 0.5, 0.3333, 0.3691], ["N", 0.6667, 0.6667, 0.3691], ["N", 0.8333, 1.0, 0.3691], ["N", 0.6667, 0.1667, 0.3691], ["N", 0.8333, 0.5, 0.3691], ["N", 0.0, 0.8333, 0.3691], ["N", 1.0, 0.3333, 0.3691], ["H", 0.3333, 1.0, 0.347], ["H", 0.1667, 0.1667, 0.347], ["H", 0.3333, 0.5, 0.347], ["H", 0.5, 0.8333, 0.347], ["H", 0.6667, 0.6667, 0.347], ["H", 0.6667, 0.1667, 0.347], ["H", 0.8333, 0.5, 0.347], ["H", 0.0, 0.8333, 0.347], ["H", 1.0, 0.3333, 0.347], ["Ga", 0.9997, 0.4974, 0.0071], ["Ga", 0.1678, 0.8267, 0.0013], ["Ga", 0.0068, 0.993, 0.0013], ["Ga", 0.1712, 0.3291, 0.9967], ["Ga", 0.337, 0.6647, 0.9995], ["Ga", 0.3356, 0.163, 0.9969], ["Ga", 0.5036, 0.4994, 0.998], ["Ga", 0.6629, 0.8287, 0.9992], ["Ga", 0.5009, 0.9993, 0.9999], ["Ga", 0.6715, 0.3309, 0.0026], ["Ga", 0.8355, 0.6665, 0.9993], ["Ga", 0.8304, 0.1647, 0.0009], ["N", 0.1702, 0.661, 0.0144], ["N", 0.3346, 0.9995, 0.0137], ["N", 0.1706, 0.1659, 0.0126], ["N", 0.3338, 0.4955, 0.0125], ["N", 0.4986, 0.8317, 0.014], ["N", 0.4998, 0.3305, 0.0123], ["N", 0.6655, 0.6647, 0.0136], ["N", 0.8374, 0.9971, 0.0125], ["N", 0.6661, 0.1623, 0.0159], ["N", 0.8359, 0.5004, 0.0157], ["N", 0.0014, 0.8275, 0.0153], ["N", 0.0046, 0.3306, 0.0125], ["Ga", 0.169, 0.6677, 0.0572], ["Ga", 0.3343, 0.0012, 0.0559], ["Ga", 0.168, 0.1671, 0.0555], ["Ga", 0.3337, 0.4993, 0.0553], ["Ga", 0.5002, 0.8336, 0.0561], ["Ga", 0.4988, 0.3328, 0.0555], ["Ga", 0.6661, 0.6663, 0.0558], ["Ga", 0.8335, 0.9987, 0.0557], ["Ga", 0.6661, 0.1655, 0.0572], ["Ga", 0.8325, 0.5008, 0.0576], ["Ga", 0.9997, 0.8322, 0.0568], ["Ga", 0.0011, 0.3313, 0.0565], ["N", 0.0, 0.5, 0.0702], ["N", 0.1667, 0.8333, 0.0702], ["N", 0.0, 0.0, 0.0702], ["N", 0.1667, 0.3333, 0.0702], ["N", 0.3333, 0.6667, 0.0702], ["N", 0.3333, 0.1667, 0.0702], ["N", 0.5, 0.5, 0.0702], ["N", 0.6667, 0.8333, 0.0702], ["N", 0.5, 0.0, 0.0702], ["N", 0.6667, 0.3333, 0.0702], ["N", 0.8333, 0.6667, 0.0702], ["N", 0.8333, 0.1667, 0.0702], ["Ga", 0.0, 0.5, 0.1126], ["Ga", 0.1667, 0.8333, 0.1126], ["Ga", 0.0, 0.0, 0.1126], ["Ga", 0.1667, 0.3333, 0.1126], ["Ga", 0.3333, 0.6667, 0.1126], ["Ga", 0.3333, 0.1667, 0.1126], ["Ga", 0.5, 0.5, 0.1126], ["Ga", 0.6667, 0.8333, 0.1126], ["Ga", 0.5, 0.0, 0.1126], ["Ga", 0.6667, 0.3333, 0.1126], ["Ga", 0.8333, 0.6667, 0.1126], ["Ga", 0.8333, 0.1667, 0.1126], ["N", 0.1667, 0.6667, 0.1265], ["N", 0.3333, 1.0, 0.1265], ["N", 0.1667, 0.1667, 0.1265], ["N", 0.3333, 0.5, 0.1265], ["N", 0.5, 0.8333, 0.1265], ["N", 0.5, 0.3333, 0.1265], ["N", 0.6667, 0.6667, 0.1265], ["N", 0.8333, 1.0, 0.1265], ["N", 0.6667, 0.1667, 0.1265], ["N", 0.8333, 0.5, 0.1265], ["N", 0.0, 0.8333, 0.1265], ["N", 1.0, 0.3333, 0.1265], ["Ga", 0.1667, 0.6667, 0.1689], ["Ga", 0.3333, 1.0, 0.1689], ["Ga", 0.1667, 0.1667, 0.1689], ["Ga", 0.3333, 0.5, 0.1689], ["Ga", 0.5, 0.8333, 0.1689], ["Ga", 0.5, 0.3333, 0.1689], ["Ga", 0.6667, 0.6667, 0.1689], ["Ga", 0.8333, 1.0, 0.1689], ["Ga", 0.6667, 0.1667, 0.1689], ["Ga", 0.8333, 0.5, 0.1689], ["Ga", 0.0, 0.8333, 0.1689], ["Ga", 1.0, 0.3333, 0.1689], ["N", 0.0, 0.5, 0.1828], ["N", 0.1667, 0.8333, 0.1828], ["N", 0.0, 0.0, 0.1828], ["N", 0.1667, 0.3333, 0.1828], ["N", 0.3333, 0.6667, 0.1828], ["N", 0.3333, 0.1667, 0.1828], ["N", 0.5, 0.5, 0.1828], ["N", 0.6667, 0.8333, 0.1828], ["N", 0.5, 0.0, 0.1828], ["N", 0.6667, 0.3333, 0.1828], ["N", 0.8333, 0.6667, 0.1828], ["N", 0.8333, 0.1667, 0.1828], ["Ga", 0.0, 0.5, 0.2252], ["Ga", 0.1667, 0.8333, 0.2252], ["Ga", 0.0, 0.0, 0.2252], ["Ga", 0.1667, 0.3333, 0.2252], ["Ga", 0.3333, 0.6667, 0.2252], ["Ga", 0.3333, 0.1667, 0.2252], ["Ga", 0.5, 0.5, 0.2252], ["Ga", 0.6667, 0.8333, 0.2252], ["Ga", 0.5, 0.0, 0.2252], ["Ga", 0.6667, 0.3333, 0.2252], ["Ga", 0.8333, 0.6667, 0.2252], ["Ga", 0.8333, 0.1667, 0.2252], ["N", 0.1667, 0.6667, 0.2391], ["N", 0.3333, 1.0, 0.2391], ["N", 0.1667, 0.1667, 0.2391], ["N", 0.3333, 0.5, 0.2391], ["N", 0.5, 0.8333, 0.2391], ["N", 0.5, 0.3333, 0.2391], ["N", 0.6667, 0.6667, 0.2391], ["N", 0.8333, 1.0, 0.2391], ["N", 0.6667, 0.1667, 0.2391], ["N", 0.8333, 0.5, 0.2391], ["N", 0.0, 0.8333, 0.2391], ["N", 1.0, 0.3333, 0.2391], ["H", 0.3333, 1.0, 0.2612], ["H", 0.1667, 0.1667, 0.2612], ["H", 0.3333, 0.5, 0.2612], ["H", 0.5, 0.8333, 0.2612], ["H", 0.6667, 0.6667, 0.2612], ["H", 0.6667, 0.1667, 0.2612], ["H", 0.8333, 0.5, 0.2612], ["H", 0.0, 0.8333, 0.2612], ["H", 1.0, 0.3333, 0.2612], ["O", 0.4623, 0.1804, 0.8661], ["Al", 0.3526, 0.5127, 0.9438], ["Lu", 0.5399, 0.7944, 0.7347], ["O", 0.6569, 0.8446, 0.9596], ["O", 0.693, 0.4243, 0.7501], ["O", 0.0203, 0.9763, 0.9605], ["O", 0.2804, 0.9163, 0.854], ["O", 0.5816, 0.6127, 0.7341], ["O", 0.7302, 0.1883, 0.7676], ["O", 0.8197, 0.7163, 0.7631], ["O", 0.1353, 0.5087, 0.8573], ["O", 0.833, 0.2025, 0.6519], ["Al", 0.0071, 0.2992, 0.6691], ["O", 0.1647, 0.4766, 0.6709], ["Lu", 0.9179, 0.888, 0.7324], ["O", 0.6926, 0.1033, 0.9111], ["O", 0.2678, 0.3095, 0.6918], ["Al", 0.4437, 0.0535, 0.8396], ["O", 0.3025, 0.1279, 0.9563], ["Al", 0.6459, 0.5583, 0.7626], ["Al", 0.1437, 0.7987, 0.7184], ["O", 0.1045, 0.0742, 0.7067], ["O", 0.9224, 0.8693, 0.821], ["Al", 0.7659, 0.3547, 0.7774], ["O", 0.5443, 0.2292, 0.9217], ["Lu", 0.1508, 0.9583, 0.8258], ["O", 0.3559, 0.6601, 0.9592], ["Al", 0.6302, 0.6221, 0.6979], ["Al", 0.1758, 0.6517, 0.6613], ["Al", 0.0287, 0.3262, 0.7855], ["O", 0.9797, 0.1749, 0.7665], ["Al", 0.8298, 0.5101, 0.6657], ["Al", 0.1594, 0.9518, 0.9476], ["O", 0.6663, 0.7645, 0.8517], ["O", 0.4072, 0.6823, 0.7712], ["Al", 0.6982, 0.3753, 0.7135], ["Lu", 0.4117, 0.233, 0.7811], ["O", 0.5051, 0.0515, 0.6471], ["O", 0.618, 0.0956, 0.8437], ["O", 0.806, 0.4437, 0.9085], ["O", 0.5297, 0.4371, 0.8485], ["Al", 0.5068, 0.7939, 0.6678], ["O", 0.0097, 0.9738, 0.6513], ["O", 0.7028, 0.3501, 0.6468], ["O", 0.1858, 0.6894, 0.6979], ["O", 0.2917, 0.124, 0.6493], ["O", 0.7725, 0.9216, 0.9037], ["O", 0.9196, 0.3059, 0.8179], ["Al", 0.375, 0.2724, 0.8595], ["O", 0.121, 0.6789, 0.7491], ["O", 0.4389, 0.1552, 0.74], ["O", 0.0068, 0.2669, 0.7061], ["Al", 0.3651, 0.1528, 0.9185], ["O", 0.2649, 0.184, 0.8304], ["O", 0.8716, 0.4439, 0.6985], ["Al", 0.9552, 0.4121, 0.8509], ["Al", 0.5517, 0.5992, 0.8358], ["O", 0.818, 0.646, 0.9613], ["O", 0.2639, 0.4695, 0.9085], ["Al", 0.2351, 0.5483, 0.825], ["O", 0.4628, 0.9297, 0.7479], ["O", 0.8638, 0.2625, 0.8715], ["O", 0.4124, 0.4471, 0.6439], ["Al", 0.7946, 0.0736, 0.7681], ["O", 0.0661, 0.7836, 0.7961], ["Al", 0.8419, 0.105, 0.8898], ["O", 0.6756, 0.4935, 0.6907], ["Al", 0.7842, 0.1357, 0.8316], ["O", 0.5175, 0.0148, 0.9599], ["O", 0.0955, 0.2386, 0.6458], ["O", 0.1684, 0.8166, 0.9627], ["O", 0.7765, 0.7932, 0.6946], ["O", 0.4917, 0.4914, 0.9569], ["O", 0.813, 0.1595, 0.9616], ["Al", 0.1586, 0.145, 0.6692], ["O", 0.2995, 0.2508, 0.8981], ["O", 0.5031, 0.6844, 0.9027], ["Lu", 0.8557, 0.0035, 0.9447], ["Al", 0.2598, 0.0869, 0.7282], ["Al", 0.6637, 0.1732, 0.9453], ["Al", 0.6683, 0.188, 0.6629], ["Al", 0.3292, 0.4698, 0.6732], ["O", 0.314, 0.987, 0.6992], ["O", 0.7517, 0.9339, 0.7448], ["O", 0.0332, 0.7232, 0.8817], ["O", 0.6899, 0.6116, 0.8114], ["O", 0.2436, 0.2097, 0.7513], ["O", 0.3489, 0.7056, 0.6461], ["Lu", 0.6776, 0.483, 0.9375], ["Al", 0.8812, 0.7219, 0.7984], ["O", 0.738, 0.6349, 0.8964], ["O", 0.6235, 0.1975, 0.6995], ["O", 0.8189, 0.4701, 0.8533], ["O", 0.9977, 0.5443, 0.6466], ["O", 0.8539, 0.0512, 0.8541], ["Lu", 0.6704, 0.2553, 0.8837], ["Al", 0.2106, 0.83, 0.8873], ["O", 0.1851, 0.6481, 0.8054], ["O", 0.8603, 0.5371, 0.7987], ["O", 0.9969, 0.1675, 0.9115], ["O", 0.201, 0.8288, 0.647], ["Al", 0.7962, 0.9082, 0.8312], ["Al", 0.4863, 0.0399, 0.7183], ["Al", 0.9131, 0.8152, 0.6708], ["O", 0.4772, 0.635, 0.687], ["O", 0.2025, 0.3436, 0.9556], ["Al", 0.8657, 0.5906, 0.8864], ["O", 0.7003, 0.3299, 0.9643], ["O", 0.2354, 0.9715, 0.9119], ["O", 0.6515, 0.8545, 0.6463], ["Al", 0.1523, 0.2598, 0.7248], ["O", 0.2188, 0.4354, 0.7399], ["O", 0.2052, 0.4198, 0.7985], ["Al", 0.3313, 0.6133, 0.8836], ["Al", 0.3381, 0.5, 0.7691], ["Lu", 0.0697, 0.4896, 0.7216], ["O", 0.3173, 0.7583, 0.8969], ["Lu", 0.3002, 0.8363, 0.7768], ["Al", 0.6957, 0.4606, 0.8257], ["O", 0.84, 0.6646, 0.6481], ["O", 0.621, 0.3142, 0.8035], ["O", 0.5181, 0.9065, 0.6958], ["O", 0.4704, 0.4567, 0.7792], ["O", 0.7545, 0.0013, 0.8048], ["Al", 0.1705, 0.2879, 0.9166], ["Al", 0.0365, 0.6097, 0.7836], ["Al", 0.329, 0.9926, 0.6611], ["Lu", 0.4925, 0.8415, 0.9324], ["O", 0.9687, 0.4326, 0.7676], ["Al", 0.6772, 0.7514, 0.8906], ["O", 0.3903, 0.5951, 0.8452], ["O", 0.3627, 0.0262, 0.8041], ["O", 0.1621, 0.9236, 0.7456], ["O", 0.9995, 0.7876, 0.6999]]}, "structure_after_r2scan": {"lattice_angstrom": [[9.567, 5.524, 0.0], [-9.567, 5.524, 0.0], [0.0, 0.0, 46.135]], "sites_fractional": [["Ga", 0.9965, 0.5038, 0.607], ["Ga", 0.1654, 0.8328, 0.6074], ["Ga", 0.0006, 0.0008, 0.6109], ["Ga", 0.177, 0.3336, 0.6114], ["Ga", 0.3354, 0.6734, 0.6054], ["Ga", 0.3296, 0.1668, 0.6096], ["Ga", 0.4834, 0.4947, 0.6075], ["Ga", 0.6644, 0.8377, 0.6082], ["Ga", 0.5008, 0.0051, 0.6069], ["Ga", 0.6676, 0.3373, 0.6068], ["Ga", 0.8301, 0.6673, 0.6075], ["Ga", 0.838, 0.1711, 0.6106], ["N", 0.1648, 0.668, 0.5933], ["N", 0.3324, 0.0025, 0.5943], ["N", 0.166, 0.1654, 0.5948], ["N", 0.3263, 0.5055, 0.5917], ["N", 0.5005, 0.8406, 0.5928], ["N", 0.4972, 0.332, 0.5951], ["N", 0.6591, 0.6641, 0.5957], ["N", 0.837, 0.0046, 0.5959], ["N", 0.6712, 0.1701, 0.5947], ["N", 0.8309, 0.503, 0.5931], ["N", 0.9984, 0.8343, 0.5948], ["N", 0.0041, 0.3374, 0.5965], ["Ga", 0.1664, 0.6667, 0.5514], ["Ga", 0.3332, 0.0007, 0.552], ["Ga", 0.1665, 0.1666, 0.5527], ["Ga", 0.3315, 0.5, 0.5509], ["Ga", 0.5001, 0.8344, 0.5512], ["Ga", 0.499, 0.3325, 0.5523], ["Ga", 0.6651, 0.666, 0.5525], ["Ga", 0.8348, 0.0015, 0.5529], ["Ga", 0.6681, 0.1669, 0.5521], ["Ga", 0.8333, 0.5006, 0.5513], ["Ga", 0.0, 0.8341, 0.5523], ["Ga", 0.0014, 0.3337, 0.5533], ["N", 0.0, 0.5, 0.538], ["N", 0.1667, 0.8333, 0.538], ["N", 0.0, 0.0, 0.538], ["N", 0.1667, 0.3333, 0.538], ["N", 0.3333, 0.6667, 0.538], ["N", 0.3333, 0.1667, 0.538], ["N", 0.5, 0.5, 0.538], ["N", 0.6667, 0.8333, 0.538], ["N", 0.5, 0.0, 0.538], ["N", 0.6667, 0.3333, 0.538], ["N", 0.8333, 0.6667, 0.538], ["N", 0.8333, 0.1667, 0.538], ["Ga", 0.0, 0.5, 0.4956], ["Ga", 0.1667, 0.8333, 0.4956], ["Ga", 0.0, 0.0, 0.4956], ["Ga", 0.1667, 0.3333, 0.4956], ["Ga", 0.3333, 0.6667, 0.4956], ["Ga", 0.3333, 0.1667, 0.4956], ["Ga", 0.5, 0.5, 0.4956], ["Ga", 0.6667, 0.8333, 0.4956], ["Ga", 0.5, 0.0, 0.4956], ["Ga", 0.6667, 0.3333, 0.4956], ["Ga", 0.8333, 0.6667, 0.4956], ["Ga", 0.8333, 0.1667, 0.4956], ["N", 0.1667, 0.6667, 0.4817], ["N", 0.3333, 1.0, 0.4817], ["N", 0.1667, 0.1667, 0.4817], ["N", 0.3333, 0.5, 0.4817], ["N", 0.5, 0.8333, 0.4817], ["N", 0.5, 0.3333, 0.4817], ["N", 0.6667, 0.6667, 0.4817], ["N", 0.8333, 1.0, 0.4817], ["N", 0.6667, 0.1667, 0.4817], ["N", 0.8333, 0.5, 0.4817], ["N", 0.0, 0.8333, 0.4817], ["N", 1.0, 0.3333, 0.4817], ["Ga", 0.1667, 0.6667, 0.4393], ["Ga", 0.3333, 1.0, 0.4393], ["Ga", 0.1667, 0.1667, 0.4393], ["Ga", 0.3333, 0.5, 0.4393], ["Ga", 0.5, 0.8333, 0.4393], ["Ga", 0.5, 0.3333, 0.4393], ["Ga", 0.6667, 0.6667, 0.4393], ["Ga", 0.8333, 1.0, 0.4393], ["Ga", 0.6667, 0.1667, 0.4393], ["Ga", 0.8333, 0.5, 0.4393], ["Ga", 0.0, 0.8333, 0.4393], ["Ga", 1.0, 0.3333, 0.4393], ["N", 0.0, 0.5, 0.4254], ["N", 0.1667, 0.8333, 0.4254], ["N", 0.0, 0.0, 0.4254], ["N", 0.1667, 0.3333, 0.4254], ["N", 0.3333, 0.6667, 0.4254], ["N", 0.3333, 0.1667, 0.4254], ["N", 0.5, 0.5, 0.4254], ["N", 0.6667, 0.8333, 0.4254], ["N", 0.5, 0.0, 0.4254], ["N", 0.6667, 0.3333, 0.4254], ["N", 0.8333, 0.6667, 0.4254], ["N", 0.8333, 0.1667, 0.4254], ["Ga", 0.0, 0.5, 0.383], ["Ga", 0.1667, 0.8333, 0.383], ["Ga", 0.0, 0.0, 0.383], ["Ga", 0.1667, 0.3333, 0.383], ["Ga", 0.3333, 0.6667, 0.383], ["Ga", 0.3333, 0.1667, 0.383], ["Ga", 0.5, 0.5, 0.383], ["Ga", 0.6667, 0.8333, 0.383], ["Ga", 0.5, 0.0, 0.383], ["Ga", 0.6667, 0.3333, 0.383], ["Ga", 0.8333, 0.6667, 0.383], ["Ga", 0.8333, 0.1667, 0.383], ["N", 0.1667, 0.6667, 0.3691], ["N", 0.3333, 1.0, 0.3691], ["N", 0.1667, 0.1667, 0.3691], ["N", 0.3333, 0.5, 0.3691], ["N", 0.5, 0.8333, 0.3691], ["N", 0.5, 0.3333, 0.3691], ["N", 0.6667, 0.6667, 0.3691], ["N", 0.8333, 1.0, 0.3691], ["N", 0.6667, 0.1667, 0.3691], ["N", 0.8333, 0.5, 0.3691], ["N", 0.0, 0.8333, 0.3691], ["N", 1.0, 0.3333, 0.3691], ["H", 0.3333, 1.0, 0.347], ["H", 0.1667, 0.1667, 0.347], ["H", 0.3333, 0.5, 0.347], ["H", 0.5, 0.8333, 0.347], ["H", 0.6667, 0.6667, 0.347], ["H", 0.6667, 0.1667, 0.347], ["H", 0.8333, 0.5, 0.347], ["H", 0.0, 0.8333, 0.347], ["H", 1.0, 0.3333, 0.347], ["Ga", 0.9993, 0.4979, 0.0063], ["Ga", 0.167, 0.8265, 0.0013], ["Ga", 0.0072, 0.9938, 0.0014], ["Ga", 0.1733, 0.3317, 0.9959], ["Ga", 0.3365, 0.6644, 0.9987], ["Ga", 0.3345, 0.1633, 0.9968], ["Ga", 0.5021, 0.4998, 0.9975], ["Ga", 0.6613, 0.8279, 0.9998], ["Ga", 0.4997, 0.9991, 0.0001], ["Ga", 0.6714, 0.3313, 0.0026], ["Ga", 0.8347, 0.667, 0.9995], ["Ga", 0.83, 0.165, 0.0009], ["N", 0.1702, 0.6611, 0.0142], ["N", 0.3338, 0.9999, 0.0138], ["N", 0.1706, 0.1674, 0.0125], ["N", 0.3341, 0.4966, 0.0125], ["N", 0.497, 0.8316, 0.0141], ["N", 0.4995, 0.3311, 0.0121], ["N", 0.6643, 0.6639, 0.0138], ["N", 0.8373, 0.9973, 0.0127], ["N", 0.6657, 0.1624, 0.0159], ["N", 0.8359, 0.5007, 0.0157], ["N", 0.0013, 0.8282, 0.0154], ["N", 0.0049, 0.3312, 0.0122], ["Ga", 0.169, 0.6676, 0.0569], ["Ga", 0.3341, 0.0013, 0.0558], ["Ga", 0.1681, 0.1676, 0.0553], ["Ga", 0.3337, 0.4995, 0.0551], ["Ga", 0.4996, 0.8334, 0.056], ["Ga", 0.4986, 0.333, 0.0552], ["Ga", 0.6657, 0.6659, 0.0557], ["Ga", 0.8336, 0.9988, 0.0557], ["Ga", 0.6659, 0.1654, 0.0571], ["Ga", 0.8327, 0.5009, 0.0575], ["Ga", 0.9996, 0.8322, 0.0568], ["Ga", 0.0015, 0.3316, 0.0562], ["N", 0.0, 0.5, 0.0702], ["N", 0.1667, 0.8333, 0.0702], ["N", 0.0, 0.0, 0.0702], ["N", 0.1667, 0.3333, 0.0702], ["N", 0.3333, 0.6667, 0.0702], ["N", 0.3333, 0.1667, 0.0702], ["N", 0.5, 0.5, 0.0702], ["N", 0.6667, 0.8333, 0.0702], ["N", 0.5, 0.0, 0.0702], ["N", 0.6667, 0.3333, 0.0702], ["N", 0.8333, 0.6667, 0.0702], ["N", 0.8333, 0.1667, 0.0702], ["Ga", 0.0, 0.5, 0.1126], ["Ga", 0.1667, 0.8333, 0.1126], ["Ga", 0.0, 0.0, 0.1126], ["Ga", 0.1667, 0.3333, 0.1126], ["Ga", 0.3333, 0.6667, 0.1126], ["Ga", 0.3333, 0.1667, 0.1126], ["Ga", 0.5, 0.5, 0.1126], ["Ga", 0.6667, 0.8333, 0.1126], ["Ga", 0.5, 0.0, 0.1126], ["Ga", 0.6667, 0.3333, 0.1126], ["Ga", 0.8333, 0.6667, 0.1126], ["Ga", 0.8333, 0.1667, 0.1126], ["N", 0.1667, 0.6667, 0.1265], ["N", 0.3333, 1.0, 0.1265], ["N", 0.1667, 0.1667, 0.1265], ["N", 0.3333, 0.5, 0.1265], ["N", 0.5, 0.8333, 0.1265], ["N", 0.5, 0.3333, 0.1265], ["N", 0.6667, 0.6667, 0.1265], ["N", 0.8333, 1.0, 0.1265], ["N", 0.6667, 0.1667, 0.1265], ["N", 0.8333, 0.5, 0.1265], ["N", 0.0, 0.8333, 0.1265], ["N", 1.0, 0.3333, 0.1265], ["Ga", 0.1667, 0.6667, 0.1689], ["Ga", 0.3333, 1.0, 0.1689], ["Ga", 0.1667, 0.1667, 0.1689], ["Ga", 0.3333, 0.5, 0.1689], ["Ga", 0.5, 0.8333, 0.1689], ["Ga", 0.5, 0.3333, 0.1689], ["Ga", 0.6667, 0.6667, 0.1689], ["Ga", 0.8333, 1.0, 0.1689], ["Ga", 0.6667, 0.1667, 0.1689], ["Ga", 0.8333, 0.5, 0.1689], ["Ga", 0.0, 0.8333, 0.1689], ["Ga", 1.0, 0.3333, 0.1689], ["N", 0.0, 0.5, 0.1828], ["N", 0.1667, 0.8333, 0.1828], ["N", 0.0, 0.0, 0.1828], ["N", 0.1667, 0.3333, 0.1828], ["N", 0.3333, 0.6667, 0.1828], ["N", 0.3333, 0.1667, 0.1828], ["N", 0.5, 0.5, 0.1828], ["N", 0.6667, 0.8333, 0.1828], ["N", 0.5, 0.0, 0.1828], ["N", 0.6667, 0.3333, 0.1828], ["N", 0.8333, 0.6667, 0.1828], ["N", 0.8333, 0.1667, 0.1828], ["Ga", 0.0, 0.5, 0.2252], ["Ga", 0.1667, 0.8333, 0.2252], ["Ga", 0.0, 0.0, 0.2252], ["Ga", 0.1667, 0.3333, 0.2252], ["Ga", 0.3333, 0.6667, 0.2252], ["Ga", 0.3333, 0.1667, 0.2252], ["Ga", 0.5, 0.5, 0.2252], ["Ga", 0.6667, 0.8333, 0.2252], ["Ga", 0.5, 0.0, 0.2252], ["Ga", 0.6667, 0.3333, 0.2252], ["Ga", 0.8333, 0.6667, 0.2252], ["Ga", 0.8333, 0.1667, 0.2252], ["N", 0.1667, 0.6667, 0.2391], ["N", 0.3333, 1.0, 0.2391], ["N", 0.1667, 0.1667, 0.2391], ["N", 0.3333, 0.5, 0.2391], ["N", 0.5, 0.8333, 0.2391], ["N", 0.5, 0.3333, 0.2391], ["N", 0.6667, 0.6667, 0.2391], ["N", 0.8333, 1.0, 0.2391], ["N", 0.6667, 0.1667, 0.2391], ["N", 0.8333, 0.5, 0.2391], ["N", 0.0, 0.8333, 0.2391], ["N", 1.0, 0.3333, 0.2391], ["H", 0.3333, 1.0, 0.2612], ["H", 0.1667, 0.1667, 0.2612], ["H", 0.3333, 0.5, 0.2612], ["H", 0.5, 0.8333, 0.2612], ["H", 0.6667, 0.6667, 0.2612], ["H", 0.6667, 0.1667, 0.2612], ["H", 0.8333, 0.5, 0.2612], ["H", 0.0, 0.8333, 0.2612], ["H", 1.0, 0.3333, 0.2612], ["O", 0.45, 0.1752, 0.8676], ["Al", 0.3624, 0.5242, 0.9403], ["Lu", 0.5423, 0.7991, 0.7355], ["O", 0.6532, 0.8419, 0.9606], ["O", 0.6864, 0.4224, 0.7492], ["O", 0.0193, 0.9757, 0.9607], ["O", 0.2758, 0.913, 0.8541], ["O", 0.5683, 0.6091, 0.7325], ["O", 0.7262, 0.1896, 0.7678], ["O", 0.803, 0.7116, 0.7638], ["O", 0.1319, 0.511, 0.8586], ["O", 0.8268, 0.2009, 0.6524], ["Al", 0.9989, 0.2935, 0.67], ["O", 0.1565, 0.4716, 0.67], ["Lu", 0.9145, 0.8858, 0.7328], ["O", 0.6852, 0.1088, 0.9113], ["O", 0.265, 0.3081, 0.6915], ["Al", 0.4369, 0.0532, 0.8401], ["O", 0.3005, 0.1273, 0.9565], ["Al", 0.6354, 0.5529, 0.7601], ["Al", 0.1382, 0.7987, 0.7186], ["O", 0.0982, 0.0741, 0.7063], ["O", 0.9124, 0.8693, 0.822], ["Al", 0.7566, 0.354, 0.7773], ["O", 0.5408, 0.237, 0.9224], ["Lu", 0.1416, 0.9516, 0.8262], ["O", 0.3563, 0.6627, 0.9586], ["Al", 0.6248, 0.6184, 0.6969], ["Al", 0.1698, 0.6492, 0.6614], ["Al", 0.0227, 0.3293, 0.7866], ["O", 0.9743, 0.1754, 0.7693], ["Al", 0.8265, 0.5084, 0.6656], ["Al", 0.1591, 0.9522, 0.9476], ["O", 0.6532, 0.7639, 0.8539], ["O", 0.4052, 0.6847, 0.7728], ["Al", 0.6926, 0.3714, 0.7131], ["Lu", 0.3987, 0.2286, 0.7825], ["O", 0.4999, 0.0492, 0.6475], ["O", 0.6129, 0.1009, 0.8444], ["O", 0.8062, 0.4481, 0.9083], ["O", 0.5196, 0.4328, 0.85], ["Al", 0.5012, 0.7869, 0.6672], ["O", 0.0047, 0.9673, 0.6512], ["O", 0.6979, 0.348, 0.6469], ["O", 0.175, 0.6844, 0.6981], ["O", 0.2867, 0.1192, 0.6499], ["O", 0.7437, 0.9152, 0.9057], ["O", 0.9176, 0.3095, 0.8192], ["Al", 0.3659, 0.2694, 0.8599], ["O", 0.1256, 0.6847, 0.7502], ["O", 0.4254, 0.1482, 0.7408], ["O", 0.0042, 0.2685, 0.7071], ["Al", 0.3613, 0.1551, 0.9184], ["O", 0.263, 0.1805, 0.8298], ["O", 0.865, 0.438, 0.6982], ["Al", 0.9507, 0.4143, 0.852], ["Al", 0.5452, 0.5964, 0.8381], ["O", 0.8179, 0.648, 0.9616], ["O", 0.2457, 0.4632, 0.9081], ["Al", 0.2291, 0.5461, 0.8256], ["O", 0.4626, 0.9307, 0.7486], ["O", 0.8572, 0.2625, 0.8719], ["O", 0.3608, 0.4131, 0.6385], ["Al", 0.7907, 0.075, 0.7698], ["O", 0.0516, 0.7794, 0.7965], ["Al", 0.8308, 0.105, 0.8911], ["O", 0.6699, 0.4896, 0.6904], ["Al", 0.7807, 0.1391, 0.8334], ["O", 0.5158, 0.0156, 0.9601], ["O", 0.0815, 0.2273, 0.6467], ["O", 0.1658, 0.8159, 0.9627], ["O", 0.769, 0.7903, 0.6947], ["O", 0.4923, 0.4938, 0.9566], ["O", 0.8087, 0.1547, 0.9618], ["Al", 0.1518, 0.1397, 0.6693], ["O", 0.2891, 0.248, 0.8984], ["O", 0.4865, 0.6615, 0.9064], ["Lu", 0.8514, 0.9983, 0.9452], ["Al", 0.2477, 0.0838, 0.729], ["Al", 0.6615, 0.1738, 0.9458], ["Al", 0.6623, 0.1857, 0.6632], ["Al", 0.3172, 0.4607, 0.6715], ["O", 0.3046, 0.9783, 0.7002], ["O", 0.7512, 0.9368, 0.7461], ["O", 0.0304, 0.7269, 0.8818], ["O", 0.686, 0.6138, 0.815], ["O", 0.2366, 0.2113, 0.7513], ["O", 0.3425, 0.7012, 0.6457], ["Lu", 0.6776, 0.4838, 0.9377], ["Al", 0.8669, 0.7197, 0.7992], ["O", 0.735, 0.6376, 0.8971], ["O", 0.6141, 0.1923, 0.6998], ["O", 0.8158, 0.4729, 0.8534], ["O", 0.9929, 0.5451, 0.6464], ["O", 0.844, 0.048, 0.856], ["Lu", 0.6634, 0.2594, 0.8839], ["Al", 0.2082, 0.8304, 0.8876], ["O", 0.1729, 0.6427, 0.8068], ["O", 0.8489, 0.5333, 0.798], ["O", 0.9869, 0.1606, 0.9123], ["O", 0.1977, 0.8265, 0.6471], ["Al", 0.7849, 0.906, 0.8329], ["Al", 0.477, 0.0394, 0.7197], ["Al", 0.9058, 0.811, 0.671], ["O", 0.4752, 0.6193, 0.6815], ["O", 0.2059, 0.3484, 0.9554], ["Al", 0.8626, 0.5942, 0.8863], ["O", 0.7042, 0.3319, 0.9644], ["O", 0.2341, 0.9722, 0.912], ["O", 0.6472, 0.8556, 0.646], ["Al", 0.1529, 0.2647, 0.7244], ["O", 0.22, 0.4412, 0.7395], ["O", 0.2018, 0.4213, 0.7987], ["Al", 0.3098, 0.6037, 0.8833], ["Al", 0.3349, 0.5014, 0.7695], ["Lu", 0.0634, 0.4889, 0.7224], ["O", 0.3157, 0.7586, 0.897], ["Lu", 0.3069, 0.8269, 0.7786], ["Al", 0.6926, 0.4609, 0.8255], ["O", 0.8317, 0.6607, 0.6481], ["O", 0.6114, 0.3138, 0.8034], ["O", 0.5078, 0.8919, 0.6962], ["O", 0.4677, 0.4579, 0.7788], ["O", 0.7462, 0.0022, 0.8065], ["Al", 0.1613, 0.2855, 0.9177], ["Al", 0.0292, 0.612, 0.784], ["Al", 0.3239, 0.9883, 0.662], ["Lu", 0.4967, 0.846, 0.9319], ["O", 0.9649, 0.4355, 0.7677], ["Al", 0.6623, 0.7439, 0.8925], ["O", 0.3828, 0.5929, 0.8462], ["O", 0.357, 0.0202, 0.8044], ["O", 0.1373, 0.9205, 0.7448], ["O", 0.99, 0.7793, 0.6998]]}, "definitions": "The barrier for holes is the channel's valence edge less the insulator's, and that for electrons is the insulator's conduction edge less the channel's. By our own rule, the glass's valence edge passes over one filled level for every 20 anions, which in oxides usually puts it 0.2 to 0.7 eV under the highest, and with nitrogen can put it further. Its conduction edge passes over up to as many empty levels that are spread over fewer than ten atoms.", "run_times": ["r²SCAN and HSE06 on the channel's crystal (4 atoms): 11 s on 16 vCPUs (Intel Xeon).", "melt, quench and vibrations of the glass with PET-MAD, 6 runs (115 atoms): 2,633 to 2,758 s each on 4 vCPUs (AMD EPYC).", "r²SCAN relaxation of the glass in the DFT code, 6 runs (115 atoms): 88 to 269 s each on 16 vCPUs (AMD EPYC).", "levels of the glass in the DFT code, once with HSE06 and twice with dielectric-dependent PBE0, 6 runs (115 atoms): 212 to 676 s each on 16 vCPUs (AMD EPYC, Intel Xeon).", "melt and quench of the insulator on the channel with PET-MAD, 10 runs (302 atoms): 816 to 1,777 s each on 16 vCPUs (AMD EPYC, Intel Xeon).", "r²SCAN relaxation of the stack in the DFT code, 10 runs (392 atoms): 327 to 624 s each on 16 vCPUs (AMD EPYC, Intel Xeon)."]}